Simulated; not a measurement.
{"formula": "Mn2FeNi", "space_group": "P4mm", "property": "plasma frequency and Fermi velocity", "method": {"name": "r²SCAN", "program": "The DFT code and BoltzTraP2 26.3.1", "known_error": "In our tests on 28 metals, its plasma frequencies missed the measured ones by 13% in the median and were mostly too high, most of all in the magnets Fe and FeSn, at 1.7 and 2.6 times the measured."}, "notes": ["BoltzTraP2 interpolated the bands from 1273 irreducible k-points. The sums over the Fermi surface are at 300 K, without spin–orbit coupling. The plasma frequency is Drude's, unscreened. All electrons are taken to have one mean free path λ, which isn't calculated. Correlations that make electrons heavier are left out.", "These are the figures of the magnetic order that is given, and can change much with that order.", "The remaining notes are on the crystal's structure and ground state.", "r²SCAN puts the magnetic metals Cr, Fe and Co too low in energy beside many of their compounds, so one that has been made can seem unstable, most of all where that element is among its competing phases.", "r²SCAN can give a metal moments that are too large, or that the real one lacks, and can choose the wrong order.", "r²SCAN's large moments on Mn made several metals' volumes over 5% too large in our tests."], "caution": "The crystal's structure or ground state is in some doubt; see the notes after the results.", "values": {"plasma_frequency_eV": 3.06, "rms_fermi_velocity_1e5_m_per_s": 3.46, "resistivity_times_mean_free_path_1e-16_ohm_m2": 21.8, "lowest_plasma_frequency_eV": 1.36, "highest_plasma_frequency_eV": 3.63, "resistivity_times_mean_free_path_along_best_axis_1e-16_ohm_m2": 16.7, "resistivity_times_mean_free_path_along_worst_axis_1e-16_ohm_m2": 55.1}, "structure": {"cell": {"a": 2.734, "c": 6.821}, "sites": [["Mn", "1a", 0, 0, 0], ["Mn", "1b", 0.5, 0.5, 0.2782], ["Fe", "1a", 0, 0, 0.5324], ["Ni", "1b", 0.5, 0.5, 0.7553]], "relaxed_in": "r²SCAN", "starting_structure": "a calculated one from the Alexandria database"}, "ground_state": {"method": "r²SCAN", "program": "dft", "energy_above_hull_meV_per_atom": 58, "magnetic_order": "antiferromagnetic"}, "notes_on_the_results": {"notes": ["The plasma frequency is 3.63 eV in the ab plane and 1.36 along c, with a root mean square of 3.06. On their own k-mesh, these sums have 0.38 states per eV and atom at the Fermi level.", "The resistivity times λ is 16.7 × 10⁻¹⁶ Ω m² in the ab plane and 55.1 along c, with a harmonic mean of 21.8.", "The remaining notes are on the crystal's structure and ground state.", "The crystal's relaxation moved far from the starting structure.", "The crystal's relaxation began in space group Pmm2 with 4 atoms in the primitive cell, and ended within 0.03 Å of the higher symmetry of space group P4mm."]}, "run_times": {"this_property": ["r²SCAN single point with band energies, 9 runs (8 atoms, 900 k-points, spin-polarised): from 15 s (bands at 320 k-points) to 43 s (bands at 425 k-points) on 16 vCPUs, summing to 4.6 min.", "BoltzTraP2, band interpolation and Boltzmann transport, 4 runs (8 atoms, 12 bands): from 5 s (98 irreducible k-points) to 14 s (1,273 irreducible k-points) on 4 vCPUs (AMD EPYC), summing to 32 s.", "Together these used 75 vCPU-minutes."]}}